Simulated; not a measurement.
{"formula": "CoSc7Br12", "space_group": "R-3", "property": "refractive index and optical absorption", "method": {"name": "r²SCAN+rVV10 by independent particles, moved to HSE06's gap, without excitons, local fields, phonons or spin–orbit coupling", "program": "dft"}, "notes": ["The onsets share the error of HSE06's gap. In our tests on eight compounds of Cr, Fe, Co or Ni without moments, HSE06's gap was always wider than the measured one, by 0.5 to 2.3 eV, about as much as it lay above plain r²SCAN's.", "Coordinates of k are in the reciprocal axes of the conventional cell."], "caution": "Some of these results are doubtful; see the notes after them.", "values": {"refractive_index_at_long_wavelengths": 2.76, "electronic_permittivity": 7.61, "refractive_index_at_589_nm": 2.16, "refractive_index_at_589_nm_by_polarisation": {"across c": 2.15, "along c": 2.19}, "birefringence_at_long_wavelengths": 0.601, "birefringence_at_589_nm": 0.037, "abbe_number": null, "onset_of_direct_absorption_at_1_per_μm_eV": 0.69, "onset_above_band_gap_eV": 0.04, "onset_of_direct_absorption_at_10_per_μm_eV": 0.86, "direct_absorption_at_589_nm_per_μm": 18, "efficiency_of_an_ideal_solar_cell_0.5_μm_thick_by_direct_absorption_percent": 14.7}, "structure": {"cell": {"a": 13.754, "c": 9.57}, "sites": [["Co", "3a", 0, 0, 0], ["Sc", "3b", 0, 0, 0.5], ["Sc", "18f", 0.0444, 0.1609, 0.8593], ["Br", "18f", 0.0198, 0.5874, 0.6587], ["Br", "18f", 0.0501, 0.1761, 0.3383]], "relaxed_in": "r²SCAN+rVV10", "starting_structure": "a calculated one from the Materials Project"}, "ground_state": {"method": "r²SCAN+rVV10", "program": "dft", "energy_above_hull_meV_per_atom": 0, "magnetic_order": "none"}, "notes_on_the_results": {"notes": ["The shift to HSE06's gap, of 0.42 eV, is probably set by d or f levels. It would then be false for the other transitions, and this spectrum far from the real one.", "Every transition is moved up by 0.42 eV, which makes the least direct gap 0.68 eV, as in HSE06. The band gap in HSE06 is 0.65 eV, and without phonons nothing is absorbed between the two.", "The transition across r²SCAN+rVV10's least direct gap, at the zone-boundary point k = (0.5, 0, 0.5), is forbidden or nearly so: its Kane energy 2|p|²/m is under 0.01 eV. No transition at that point up to 3.0 eV higher has a mean Kane energy of 1 eV.", "Up to 8 eV, the mean ε₂, smoothed, has 6 peaks, of which the lowest in energy and the most prominent are 6.8 at 0.9 eV, 4.2 at 2.0 eV, 6.1 at 3.5 eV and 5.7 at 4.4 eV.", "Light of 589 nm lies above the direct gap, so the index there is the real part of a complex one, which we haven't tested and which can change fast with the wavelength. The mean index doesn't rise from 656 nm to 486, where it is 2.87 and 2.58, so it has no Abbe number.", "Sunlight (AM1.5G) offers 61.1 mA/cm² above the band gap of 0.65 eV, of which a film 500 nm thick on a mirror, with no reflection at its front, absorbs 43.7. With only the radiative loss of a perfect absorber with that gap, a film's efficiency would be 14.7%. That is as uncertain as the absorption near the edge.", "The shift exceeds the gap that it corrects, so the strength of the absorption near the edge is uncertain.", "Where absorption is strong near so narrow a direct gap, a small error in that gap changes the index greatly, even at long wavelengths. So the index, the permittivity and any birefringence may be far off.", "If this gap lies between the filled and the empty d levels of Co, HSE06 may overstate it, since in pyrite it sets such levels over 1 eV farther apart than GW does (Zhang and Jiang, 2021, Front. Chem. 9, 747972). The onsets would then be too high, and the index too low.", "The remaining notes are on the crystal's structure and ground state.", "In r²SCAN+rVV10, a gap as narrow as this crystal's is often half the real one, or less."], "on_the_method": {"known_error": "In our test on pyrite, in which so large a shift was set by d levels, this method put the edge of absorption over 1 eV too high."}}, "run_times": {"this_property": ["HSE06 single point with band energies, 2 runs (20 atoms, 28 k-points): 54 s (bands at 4 k-points) and 67 s (bands at 7 k-points) on 16 vCPUs (AMD EPYC).", "HSE06 single point (20 atoms, 28 k-points): 3.1 min on 16 vCPUs (AMD EPYC).", "r²SCAN+rVV10 single point with independent-particle optics, 2 runs (20 atoms, 4×4×4 k-mesh): 22 s (1 k-point for the optics, 66 empty bands) and 9.0 min (134 empty bands) on 16 vCPUs (AMD EPYC).", "Together these used 3.9 vCPU-hours."]}}